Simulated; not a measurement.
{"formula": "Cu2InBS4", "space_group": "I-4", "property": "orbital make-up of the electronic states", "method": {"name": "r²SCAN, with Löwdin's projections of the states", "program": "our DFT code", "known_error": "In our tests on 61 crystals, our DFT code and VASP agreed within 0.05 eV on a centre and 1 point on a share nine times in ten, but another choice of orbitals often changes a share by 10 to 60% of itself, and typically moves a centre by 0.1 eV, or by 0.3 for an early metal's d and 0.7 for a metal's p."}, "notes": ["Our DFT code projects the states on free atoms' orbitals, made orthogonal by Löwdin's method, and our own script averages over energy, so counts and shares are approximate.", "A shell's centre is the mean energy of the middle 80% of its filled states, over all its element's atoms, and its marks are the means around their 10% and 90% points. Its count includes its share of the bonds, so a formally empty shell has one too.", "The shares of the highest filled and the lowest empty state are means over any states that are degenerate with them. Those within 0.3 eV can differ, since a flatter band nearby can outweigh that state.", "These states are calculated without spin–orbit coupling, which would split In 5p.", "The remaining notes are on the crystal's structure and ground state.", "r²SCAN puts Cu's and Ag's filled d levels too high, so such a compound's gap is typically 0.6 to 1.1 eV too narrow, and can close."], "caution": "Some of these results are doubtful; see the notes after them.", "structure": {"cell": {"a": 5.22, "c": 10.254}, "sites": [["Cu", "2a", 0, 0, 0], ["Cu", "2c", 0, 0.5, 0.25], ["In", "2b", 0, 0, 0.5], ["B", "2d", 0, 0.5, 0.75], ["S", "8g", 0.2026, 0.2654, 0.8565]], "relaxed_in": "r²SCAN", "starting_structure": "a calculated one, made by putting other elements into a structure from the Materials Project or the Crystallography Open Database and relaxing it with the learned potential PET-OMat"}, "values": {"filled_shells": {"Cu 3d": {"electrons_per_atom": 9.8, "centre_eV": -1.76, "lower_mark_eV": -3.7, "upper_mark_eV": -0.7}, "In 5s": {"electrons_per_atom": 1.0, "centre_eV": -7.27, "lower_mark_eV": -14.1, "upper_mark_eV": -3.3}, "In 5p": {"electrons_per_atom": 1.6, "centre_eV": null, "lower_mark_eV": null, "upper_mark_eV": -1.8}, "B 2p": {"electrons_per_atom": 2.3, "centre_eV": null, "lower_mark_eV": null, "upper_mark_eV": -3.2}, "S 3p": {"electrons_per_atom": 4.6, "centre_eV": -4.26, "lower_mark_eV": -7.2, "upper_mark_eV": -1.0}}, "shares_within_0.3_eV_of_the_valence_band_top_percent": {"Cu 3d": 52, "S 3p": 41, "In 5p": 1, "B 2p": 1, "the rest": 5}, "shares_within_0.3_eV_of_the_conduction_band_bottom_percent": {"In 5s": 30, "S 3p": 22, "Cu 3d": 1, "In 5p": 1, "the rest": 46}, "shares_of_the_highest_filled_state_percent": {"Cu 3d": 50, "S 3p": 45, "In 5p": 1, "the rest": 4}, "shares_of_the_lowest_empty_state_percent": {"In 5s": 29, "S 3p": 16, "Cu 3d": 1, "the rest": 54}}, "ground_state": {"method": "r²SCAN", "program": "our DFT code", "energy_above_hull_meV_per_atom": 27, "magnetic_order": "none"}, "notes_on_the_results": {"notes": ["Part of In 5p lies far down, among the s bands, which pull its lower mark down to −14.8 eV, and can pull its centre too, which comes out at −6.50 eV, so neither is given as a value.", "Part of B 2p lies far down, among the s bands, which pull its lower mark down to −14.0 eV, and can pull its centre too, which comes out at −7.77 eV, so neither is given as a value.", "Energies are from the valence-band top, and states are counted down to −12 eV, or −17 for In 5s, In 5p, B 2p and S 3p. A shell may have gaps between its marks, so its centre is a mean and needn't be a level. Weight in a distant band can pull a mark far out, and the centre too.", "The rest of the states lies in shells that aren't named, such as most elements' outer s, or in no orbital, as between the atoms. At the conduction-band bottom it is so large that the named shells are a poor description. Most metals' empty p shells aren't projected on, so their neighbours' counts and shares take in part of that weight."]}, "run_times": {"this_property": ["Our DFT code, r²SCAN single point with density of states (8 atoms, 6×6×6 k-mesh, 12×12×12 k-mesh for the density of states): 10 s on 16 vCPUs (AMD EPYC)."]}}